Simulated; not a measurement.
{"material": "Pd(001) on NaCl(001) (rock salt structure)", "family": "metal films on oxides and halides", "design": {"metal": "Pd(001)", "substrate": "NaCl(001)"}, "interface": "Pd(001) on NaCl(001) (rock salt structure)", "metal_structure": "fcc", "model": "A clean film on a clean face, at 0 K. It is strained to a common cell with at least six of its atoms to a layer, and never to a smaller one or a multiple of that, even where the two lattices match, so it usually meets the face at many different sites. The work of adhesion is the work to part them, or twice the metal's surface energy if that is less. The contact angle follows from it by the Young–Dupré equation.", "method": "r²SCAN+rVV10 with PAW at 450 eV, in the DFT code. The learned potential PET-MAD searched for the face's reconstruction and the film's placing, and DFT relaxed the lowest that it found, with the ceramic's lower half held and the film's outer layers rigid. There is no dipole correction. Each material's crystal and surface energy, and an insulator's band edges, were calculated once beforehand, and aren't among this design's timed runs.", "check_against_measurements": {"summary": "The work of adhesion was compared with published wetting, mostly read at second hand (Harding 1970, Ogino 1973, Li 1992, Gladkikh 2015, and others). Nearly all is of liquid drops, whose works were divided by 0.78, the median ratio of the liquids' measured tensions to the calculated surface energies. On 46 pairs, changes were 0.73 J/m² off, against 0.84 for predicting none, but changes of substrate alone were no better than predicting none, and Fe, Co and Ni on silica came out about 1 J/m² too low. So the least change is supported only for a change of metal. A single contact angle, fitted to all pairs, does better, at 0.60. Pairs that reacted in the laboratory were left out, though some are allowed here, such as Ti on MgO. The angle was not scored, and the height and the barrier are unchecked. Three pairs that were found later, on Y₂O₃ and BaTiO₃, were missed by 0.4 to 0.6 J/m², and leave those figures nearly as they are. Only 16 of the listed crystals were compared, so the rest are unchecked, as are films of Sb, Bi and compounds.", "properties": {"work of adhesion": {"bar": "missed, with an error in a change of 0.73 J/m² where at most 0.45 was allowed, and 73% of signs right where 80% were needed", "least_change_taken_as_resolved": "0.8 J/m²"}}, "failed": {"a work of adhesion's change between two substrates": "an error in a change of 0.68 J/m², against a bar of 0.45 and 0.60 for predicting no change"}}, "work_of_adhesion_J_per_m2": 0.63, "work_to_part_J_per_m2": 0.63, "work_to_part_before_sides_relax_J_per_m2": 0.67, "work_to_part_by_PET_MAD_J_per_m2": 0.33, "given_back_as_sides_relax_J_per_m2": {"film": 0.03, "ceramic": 0.01}, "contact_angle_degrees": 134, "metal_surface_energy_J_per_m2": 2.1, "ceramic_surface_energy_mean_of_both_faces_J_per_m2": 0.27, "first_layer_above_highest_ceramic_atom_angstrom": 2.64, "first_layer_to_nearest_ceramic_atom": {"Pd–Na": {"least_angstrom": 2.93, "mean_angstrom": 3.15, "film_atoms": 10, "film_atoms_near_the_least": 6, "near_means_within_angstrom": 0.35}, "Pd–Cl": {"least_angstrom": 2.63, "mean_angstrom": 3.11, "film_atoms": 10, "film_atoms_near_the_least": 4, "near_means_within_angstrom": 0.35}}, "in_the_top_angstrom_of_a_cell_of_the_bare_face": "1 Cl and 1 Na", "area_angstrom2": 77.5, "film_principal_strains": [0.0116, 0.0116], "angle_as_laid_between_film_shortest_in_plane_bond_and_face_shortest_repeat_degrees": 8.1, "k_mesh": [3, 3, 1], "electron_barrier_with_HSE06_edges_eV": 2.84, "ceramic_HSE06_gap_on_its_mesh_eV": 6.65, "barrier_range_over_the_middle_atoms_eV": 0.14, "barrier_definition": "The bulk's HSE06 conduction edge, lined up on the electrostatic potential at the slab's middle atoms, less the slab's r²SCAN+rVV10 Fermi level. The range is the span of those atoms' line-ups. That span is between single sites of a thin, relaxed slab, and isn't the mean's error. In 173 test designs the innermost atoms alone moved the mean by at most about 0.25 eV.", "bulk_HSE06_and_r2SCAN_edges_seconds_on_16_CPUs": 3, "structure_relaxed_by_PET_MAD": {"cell_angstrom": [[3.937, 7.873, 0.0], [-7.873, 3.937, 0.0], [0.0, 0.0, 25.185]], "elements": ["Na", "Na", "Na", "Na", "Na", "Cl", "Cl", "Cl", "Cl", "Cl", "Na", "Na", "Na", "Na", "Na", "Cl", "Cl", "Cl", "Cl", "Cl", "Na", "Na", "Na", "Na", "Na", "Cl", "Cl", "Cl", "Cl", "Cl", "Pd", "Pd", "Pd", "Pd", "Pd", "Pd", "Pd", "Pd", "Pd", "Pd", "Pd", "Pd", "Pd", "Pd", "Pd", "Pd", "Pd", "Pd", "Pd", "Pd", "Pd", "Pd", "Pd", "Pd", "Pd", "Pd", "Pd", "Pd", "Pd", "Pd", "Pd", "Pd", "Pd", "Pd", "Pd", "Pd", "Pd", "Pd", "Pd", "Pd"], "positions_angstrom": [[-1.966, 5.905, 5.595], [-1.966, 9.842, 5.595], [-5.903, 5.905, 5.595], [1.97, 5.905, 5.595], [-1.966, 1.969, 5.595], [-3.935, 3.937, 5.5], [-3.935, 7.873, 5.5], [-7.872, 3.937, 5.5], [0.001, 3.937, 5.5], [0.001, 7.873, 5.5], [-3.937, 3.937, 8.342], [-3.937, 7.873, 8.342], [0.0, 0.0, 8.342], [-0.0, 3.937, 8.342], [-0.0, 7.873, 8.342], [-1.968, 5.905, 8.342], [-1.968, 9.842, 8.342], [-5.905, 5.905, 8.342], [1.968, 5.905, 8.342], [-1.968, 1.968, 8.342], [-1.979, 5.892, 11.123], [-1.965, 9.857, 11.147], [-5.887, 5.921, 11.126], [1.952, 5.921, 11.119], [-1.96, 1.956, 11.128], [-3.936, 3.923, 11.203], [-3.926, 7.914, 11.236], [-7.846, 3.941, 11.221], [-0.003, 3.933, 11.161], [-0.028, 7.886, 11.226], [2.804, 13.515, 13.994], [2.408, 10.778, 13.969], [2.008, 8.007, 13.94], [5.539, 13.122, 14.007], [0.038, 13.905, 13.937], [-0.335, 11.167, 13.752], [-0.736, 8.38, 13.768], [5.148, 10.383, 13.981], [-3.122, 11.575, 13.76], [0.404, 16.654, 13.779], [4.373, 14.734, 15.849], [3.966, 11.941, 15.878], [3.568, 9.163, 15.84], [3.231, 6.419, 15.813], [1.622, 15.132, 15.812], [1.183, 12.343, 15.841], [0.785, 9.602, 15.802], [-1.12, 15.473, 15.847], [-1.561, 12.686, 15.802], [-1.928, 9.972, 15.718], [2.788, 13.518, 17.739], [2.395, 10.763, 17.739], [2.001, 8.007, 17.739], [5.544, 13.125, 17.739], [0.033, 13.912, 17.739], [-0.361, 11.156, 17.739], [-0.755, 8.401, 17.739], [5.15, 10.369, 17.739], [-3.117, 11.55, 17.739], [0.426, 16.668, 17.739], [4.363, 14.699, 19.685], [3.969, 11.944, 19.685], [3.576, 9.188, 19.685], [3.182, 6.432, 19.685], [1.607, 15.093, 19.685], [1.214, 12.337, 19.685], [0.82, 9.582, 19.685], [-1.148, 15.487, 19.685], [-1.542, 12.731, 19.685], [-1.936, 9.975, 19.685]]}, "structure_relaxed_by_DFT": {"cell_angstrom": [[3.937, 7.873, 0.0], [-7.873, 3.937, 0.0], [0.0, 0.0, 25.185]], "elements": ["Na", "Na", "Na", "Na", "Na", "Cl", "Cl", "Cl", "Cl", "Cl", "Na", "Na", "Na", "Na", "Na", "Cl", "Cl", "Cl", "Cl", "Cl", "Na", "Na", "Na", "Na", "Na", "Cl", "Cl", "Cl", "Cl", "Cl", "Pd", "Pd", "Pd", "Pd", "Pd", "Pd", "Pd", "Pd", "Pd", "Pd", "Pd", "Pd", "Pd", "Pd", "Pd", "Pd", "Pd", "Pd", "Pd", "Pd", "Pd", "Pd", "Pd", "Pd", "Pd", "Pd", "Pd", "Pd", "Pd", "Pd", "Pd", "Pd", "Pd", "Pd", "Pd", "Pd", "Pd", "Pd", "Pd", "Pd"], "positions_angstrom": [[-1.966, 5.905, 5.595], [-1.966, 9.842, 5.595], [-5.903, 5.905, 5.595], [1.97, 5.905, 5.595], [-1.966, 1.969, 5.595], [-3.935, 3.937, 5.5], [-3.935, 7.873, 5.5], [-7.872, 3.937, 5.5], [0.001, 3.937, 5.5], [0.001, 7.873, 5.5], [-3.937, 3.937, 8.342], [-3.937, 7.873, 8.342], [0.0, 0.0, 8.342], [0.0, 3.937, 8.342], [0.0, 7.873, 8.342], [-1.968, 5.905, 8.342], [-1.968, 9.842, 8.342], [-5.905, 5.905, 8.342], [1.968, 5.905, 8.342], [-1.968, 1.968, 8.342], [-1.97, 5.901, 11.138], [-1.965, 9.86, 11.179], [-5.89, 5.923, 11.142], [1.958, 5.92, 11.136], [-1.959, 1.97, 11.144], [-3.947, 3.93, 11.204], [-3.913, 7.906, 11.221], [-7.851, 3.935, 11.217], [0.001, 3.937, 11.105], [-0.02, 7.906, 11.212], [2.792, 13.491, 13.953], [2.415, 10.763, 13.934], [1.997, 7.999, 13.894], [5.519, 13.117, 13.96], [0.032, 13.905, 13.89], [-0.325, 11.151, 13.737], [-0.755, 8.35, 13.75], [5.144, 10.389, 13.941], [-3.122, 11.585, 13.744], [0.379, 16.66, 13.76], [4.363, 14.726, 15.792], [3.965, 11.936, 15.827], [3.573, 9.157, 15.784], [3.226, 6.421, 15.757], [1.614, 15.13, 15.756], [1.181, 12.331, 15.785], [0.778, 9.589, 15.75], [-1.123, 15.477, 15.791], [-1.554, 12.683, 15.749], [-1.933, 9.972, 15.68], [2.788, 13.515, 17.664], [2.394, 10.76, 17.664], [2.001, 8.004, 17.664], [5.544, 13.122, 17.664], [0.033, 13.909, 17.664], [-0.361, 11.153, 17.664], [-0.755, 8.398, 17.664], [5.15, 10.366, 17.664], [-3.117, 11.547, 17.664], [0.426, 16.664, 17.664], [4.363, 14.696, 19.609], [3.969, 11.941, 19.609], [3.576, 9.185, 19.609], [3.182, 6.429, 19.609], [1.607, 15.09, 19.609], [1.214, 12.334, 19.609], [0.82, 9.579, 19.609], [-1.148, 15.484, 19.609], [-1.542, 12.728, 19.609], [-1.936, 9.972, 19.609]]}, "notes_on_the_results": {"warnings": ["The ceramic itself would cleave for less than the work of adhesion, at 0.54 J/m²."]}, "run_times": ["search of a film's placings with PET-MAD (70 atoms): 41 s on 16 vCPUs (AMD EPYC).", "r²SCAN+rVV10 relaxation of a slab, 5 runs (30 to 70 atoms): 24 to 160 s each on 16 vCPUs (AMD EPYC, Intel Xeon).", "r²SCAN+rVV10 levels of a slab (70 atoms): 44 s on 16 vCPUs (Intel Xeon)."]}